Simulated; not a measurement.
{"formula": "NaLaGa4S8", "space_group": "Fddd", "property": "point defect", "of": {"defect": "interstitial H"}, "method": {"name": "r²SCAN supercell at one k-point, searched from several starting structures in PBEsol, corrected for its size, and set against HSE06's band edges", "program": "VASP 6.6.1, with our DFT code for the band edges and the permittivity, and pydefect 0.10.1 for the correction", "known_error": "Hydrogen's levels were 0.07 eV from measured ones on average in eight semiconductors, though in wide gaps it came out deep where a shallow state is also seen; formation energies were 0.5 eV off for Schottky and Frenkel pairs, nearly all in halides, and a like calculation of neutral oxygen vacancies was 0.8 eV off."}, "notes": ["Charges from +1 to −1 were calculated, in a supercell of 56 atoms whose images lie 11.9 Å apart. There, at one mean-value k-point, away from Γ, VASP relaxed eleven defect structures with PBEsol, and then, with r²SCAN, the best at each charge that the defect held. A relaxation stops, often at its first step in the second functional, once it is predicted to gain under 4 meV more in the first or 8 meV in the second, and that gain is counted. One that runs out of steps may have up to 50 meV left. The size correction (after Kumagai and Oba) uses a static permittivity of 9.1 to 11.0 by axis.", "Only its likeliest places were calculated, so a lower one may have been missed. Only the nearest neighbours are listed, so longer bonds may be left out. HSE06 often makes so wide a gap too narrow, by a few tenths of an eV or, in the widest, by over 2 eV, so levels may lie further from one edge or both than is given, and one just inside the true gap may be missed. The edges' error also passes into the formation energies of charged states, and of those with a shallow or localised carrier.", "The remaining notes are on the crystal's structure and ground state.", "The gap in r²SCAN is typically 20 to 30% too narrow, by our tests."], "caution": "Some of these results are doubtful; see the notes after them.", "values": {"host_band_gap_eV": 3.22, "stable_charges": [1, -1], "transition_levels": [{"charges": "+1/-1", "above_valence_band_eV": 2.11, "below_conduction_band_eV": 1.11}], "formation_energy_with_fermi_level_at_valence_band_top_eV": {"+1": -0.32, "-1": 3.91}, "formation_energy_with_fermi_level_in_mid_gap_eV": 1.3, "growth_for_these_energies": {"favours_the_defect": "most", "chemical_potentials_from_elements_at_0_K_eV": {"H": -0.71}, "in_equilibrium_with": ["H₂ gas at 1000 K and 1 bar"]}}, "structure": {"origin_choice": 2, "cell": {"a": 12.205, "b": 20.365, "c": 20.518}, "sites": [["Na", "16g", 0.125, 0.125, 0.3719], ["La", "8a", 0.125, 0.125, 0.125], ["La", "8b", 0.125, 0.125, 0.625], ["Ga", "32h", 0.0855, 0.3047, 0.2501], ["Ga", "32h", 0.1244, 0.2612, 0.7522], ["S", "32h", 0.0034, 0.3438, 0.4974], ["S", "32h", 0.0022, 0.0016, 0.0838], ["S", "32h", 0.0042, 0.0019, 0.5834], ["S", "32h", 0.0149, 0.0802, 0.751]], "relaxed_in": "r²SCAN", "starting_structure": "a calculated one from the Materials Project"}, "ground_state": {"method": "r²SCAN", "program": "our DFT code", "energy_above_hull_meV_per_atom": 0, "magnetic_order": "none"}, "notes_on_the_results": {"notes": ["Aligned by the mean electrostatic potential, HSE06's valence-band top lies 0.40 eV below r²SCAN's, and its conduction-band bottom 0.25 eV above r²SCAN's, whose gap is 2.58 eV with the supercell's settings. Unless it is said below, a deep level stays put while those edges move, so its depth changes by that edge's shift.", "The level (+1/−1) takes more than one electron at once (negative U), and there the charge 0 lies 0.80 eV higher with its electron self-trapped (and its self-interaction taken out).", "At a charge of +1, it has 1 S at 1.33 Å. At a charge of −1, it has 2 La at 2.56 to 2.73 Å, 2 Ga at 2.98 Å and 3 S at 3.12 Å.", "Much of the conduction-band bottom lies on La, whose 4f levels r²SCAN misplaces, so the defect's levels are less sure than usual.", "These further numbers aren't settled. The distortion that traps the electron costs 1.03 eV, so that its light would peak at 1.87 eV.", "With the Fermi level at the valence-band top, the formation energy is 2.59 eV at a charge of 0. By these runs that charge is never stable.", "H₂ is taken as no richer than at 1000 K and 1 bar, and all else is at 0 K. Steam and hydrogen's other gaseous compounds are counted only as solids at 0 K, so in a crystal that hydrogen reduces easily the true formation energy is higher. With the Fermi level less than 0.32 eV above the valence-band top its energy is below zero, so it would form until it had pushed the Fermi level back."]}, "run_times": {"this_property": ["Our DFT code, r²SCAN single point (56 atoms, 2×2×2 k-mesh): 27 s on 4 vCPUs (AMD EPYC).", "Our DFT code, HSE06 single point (56 atoms, 4 k-points): 2.7 min on 32 vCPUs (Intel Xeon).", "Our DFT code, r²SCAN single point with band energies (56 atoms, 3×3×3 k-mesh, bands at 4 k-points): 14 s on 16 vCPUs (AMD EPYC).", "Our DFT code, r²SCAN DFPT Γ-point phonons, permittivity and Born charges with their ground state (56 atoms, 16 k-points, further k-points of its own for the field's response): 8.1 min on 16 vCPUs (AMD EPYC).", "pydefect, finite-size charge corrections, 17 runs: 1 to 3 s each on 4 vCPUs (AMD EPYC), summing to 42 s.", "Its runs, timed or not, include those on the perfect crystal, and any on an element, but not those behind its hull of competing phases."]}}